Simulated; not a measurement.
{"formula": "K3NaTe2O8", "space_group": "P-3m1", "property": "refractive index and optical absorption", "method": {"name": "r²SCAN by independent particles, moved to HSE06's gap, without excitons, local fields, phonons or spin–orbit coupling", "program": "dft", "known_error": "In our tests on 54 crystals with direct gaps over 1.2 eV, it missed the refractive index measured below the gap by 3% on average, while Abbe numbers were about a quarter too high, and absorption near the edge was often only half the measured."}, "notes": ["If p, d or f levels of Te form a band edge, spin–orbit coupling mixes them, which can brighten a weak or forbidden transition, though not one that parity forbids, and can shrink the spread between polarisations.", "The remaining notes are on the crystal's structure and ground state.", "The gap in r²SCAN is typically 20 to 30% too narrow, by our tests."], "values": {"refractive_index_at_long_wavelengths": 1.67, "electronic_permittivity": 2.78, "refractive_index_at_589_nm": 1.69, "refractive_index_at_589_nm_by_polarisation": {"across c": 1.68, "along c": 1.72}, "birefringence_at_long_wavelengths": 0.035, "birefringence_at_589_nm": 0.036, "abbe_number": 35, "onset_of_direct_absorption_at_1_per_μm_eV": 4.89, "onset_above_band_gap_eV": 0.38, "onset_of_direct_absorption_at_10_per_μm_eV": 5.26, "direct_absorption_at_589_nm_per_μm": 0, "efficiency_of_an_ideal_solar_cell_0.5_μm_thick_by_direct_absorption_percent": 0.0}, "structure": {"cell": {"a": 6.04, "c": 7.685}, "sites": [["K", "1a", 0, 0, 0], ["K", "2d", "1/3", "2/3", 0.3512], ["Na", "1b", 0, 0, 0.5], ["Te", "2d", "1/3", "2/3", 0.7898], ["O", "2d", "1/3", "2/3", 0.0251], ["O", "6i", 0.1722, 0.8278, 0.6997]], "relaxed_in": "r²SCAN", "starting_structure": "a calculated one, made by putting other elements into a structure from the Materials Project or the Crystallography Open Database and relaxing it with the learned potential PET-OMat"}, "ground_state": {"method": "r²SCAN", "program": "dft", "energy_above_hull_meV_per_atom": 50, "magnetic_order": "none"}, "notes_on_the_results": {"notes": ["Every transition is moved up by 1.21 eV, which makes the least direct gap 4.51 eV, as in HSE06. That is also its band gap.", "The transition across r²SCAN's least direct gap, at Γ, is forbidden or nearly so: its Kane energy 2|p|²/m is under 0.01 eV. The first transition at that point whose mean Kane energy is 1 eV or more lies 0.39 eV higher.", "Direct absorption that is under 1 per μm, but can still matter in a thick piece, begins at the least direct gap of 4.51 eV.", "Some polarisation reaches 1 per μm at 4.88 eV, and at 5.20 eV all of them do, a spread of 0.31 eV. By axis, it is first reached at 4.88 eV across c and 5.20 eV along c.", "Up to 12 eV, the mean ε₂, smoothed by 0.1 eV, has peaks of 2.4 at 6.7 eV, 5.0 at 9.4 eV and 2.0 at 11.5 eV.", "The onsets share the error of HSE06's gap. In our tests on crystals other than halides to which it gave 4 to 6 eV, HSE06 missed 14 measured band gaps by 0.4 eV on average, nearly always too narrow, and 28 edges of absorption by as much, either way."]}, "run_times": {"this_property": ["HSE06 single point with band energies (14 atoms, 18 k-points, bands at 2 k-points): 15 s on 16 vCPUs (Intel Xeon).", "r²SCAN single point with independent-particle optics (14 atoms, 100 k-points, 107 bands, k·p interpolation between the k-points): 42 s on 4 vCPUs (Intel Xeon).", "r²SCAN single point with independent-particle optics (14 atoms, 100 k-points, 1 k-point for the optics, 25 empty bands): 16 s on 4 vCPUs (Intel Xeon).", "Together these used 7.9 vCPU-minutes."]}}